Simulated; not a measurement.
{"formula": "K3Sr2PaTe6", "space_group": "C2/m", "property": "orbital make-up of the electronic states", "method": {"name": "r²SCAN+rVV10, with Löwdin's projections of the states", "program": "our DFT code", "known_error": "In our tests on 61 crystals, our DFT code and VASP agreed within 0.05 eV on a centre and 1 point on a share nine times in ten, but another choice of orbitals often changes a share by 10 to 60% of itself, and typically moves a centre by 0.1 eV, or by 0.3 for an early metal's d and 0.7 for a metal's p."}, "notes": ["Our DFT code projects the states on free atoms' orbitals, made orthogonal by Löwdin's method, and our own script averages over energy, so counts and shares are approximate.", "A shell's centre is the mean energy of the middle 80% of its filled states, over all its element's atoms, and its marks are the means around their 10% and 90% points. Its count includes its share of the bonds, so a formally empty shell has one too.", "Energies are from the valence-band top, and states are counted down to −12 eV, or −17 for K 3p, Pa 6d, Te 5s and Te 5p. A shell may have gaps between its marks, so its centre is a mean and needn't be a level. Weight in a distant band can pull a mark far out, and the centre too.", "In reality the 5f states of Pa are much changed by spin–orbit coupling and by correlation, which are left out, so their figures are only a rough guide.", "The shares of the highest filled and the lowest empty state are means over any states that are degenerate with them. Those within 0.3 eV can differ, since a flatter band nearby can outweigh that state.", "The rest of the states lies in shells that aren't named, such as most elements' outer s, or in no orbital, as between the atoms. Most metals' empty p shells aren't projected on, so their neighbours' counts and shares take in part of that weight.", "The empty d shell of Sr is projected on for the shares, and not for the counts.", "The d shells of Sr and Pa are wide enough to take in part of the neighbours' states, so their weight in the filled states can be too high.", "These states are calculated without spin–orbit coupling, which would split Te 5p.", "The remaining notes are on the crystal's structure and ground state.", "Few compounds of Pa have been made, so a missing competing phase is likelier than usual.", "The gap in r²SCAN+rVV10 is typically 20 to 30% too narrow, by our tests.", "With spin–orbit coupling a gap in r²SCAN+rVV10 is usually too narrow, so it needn't be nearer the real one than the gap without."], "structure": {"cell": {"a": 8.086, "b": 13.989, "c": 8.477, "beta": 108.59}, "sites": [["K", "2a", 0, 0, 0], ["K", "4g", 0, 0.3254, 0], ["Sr", "4h", 0, 0.1656, 0.5], ["Pa", "2d", 0, 0.5, 0.5], ["Te", "4i", 0.2688, 0, 0.7195], ["Te", "8j", 0.2259, 0.3463, 0.7176]], "relaxed_in": "r²SCAN+rVV10", "starting_structure": "a calculated one from the Alexandria database"}, "values": {"filled_shells": {"K 3p": {"electrons_per_atom": 6.0, "centre_eV": -13.23, "lower_mark_eV": -13.3, "upper_mark_eV": -13.2}, "Pa 6d": {"electrons_per_atom": 2.8, "centre_eV": null, "lower_mark_eV": null, "upper_mark_eV": -1.2}, "Pa 5f": {"electrons_per_atom": 1.7, "centre_eV": -0.52, "lower_mark_eV": -1.2, "upper_mark_eV": -0.2}, "Te 5s": {"electrons_per_atom": 1.8, "centre_eV": -9.45, "lower_mark_eV": -9.8, "upper_mark_eV": -9.3}, "Te 5p": {"electrons_per_atom": 4.9, "centre_eV": -1.01, "lower_mark_eV": -2.1, "upper_mark_eV": -0.2}}, "shares_within_0.3_eV_of_the_valence_band_top_percent": {"Te 5p": 85, "Pa 5f": 8, "Sr 4d": 5, "the rest": 2}, "shares_within_0.3_eV_of_the_conduction_band_bottom_percent": {"Pa 5f": 93, "Te 5p": 4, "Sr 4d": 1, "the rest": 1}, "shares_of_the_highest_filled_state_percent": {"Te 5p": 97, "the rest": 3}, "shares_of_the_lowest_empty_state_percent": {"Pa 5f": 98, "Sr 4d": 1, "the rest": 1}}, "ground_state": {"method": "r²SCAN+rVV10", "program": "our DFT code", "energy_above_hull_meV_per_atom": 0, "magnetic_order": "none"}, "notes_on_the_results": {"notes": ["Part of Pa 6d lies far down, among the s bands, which pull its lower mark down to −9.5 eV, and can pull its centre too, which comes out at −2.59 eV, so neither is given as a value.", "The highest energy at which K 3p holds most of the states is −13.18 eV, and the next band begins 3.05 eV above that."]}, "run_times": {"this_property": ["Our DFT code, r²SCAN+rVV10 single point with density of states, 2 runs (12 atoms, 48 k-points, 567-point k-mesh for the density of states): 66 to 70 s each on 16 vCPUs (Intel Xeon).", "Of these, the runs added for the analysis of the shells (methods run: r²SCAN+rVV10) used 19 vCPU-minutes.", "Of these, the runs added for the analysis of the band edges (methods run: r²SCAN+rVV10) used 18 vCPU-minutes.", "A calculation may also rest on runs that weren't added for it."]}}